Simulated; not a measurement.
{"formula": "Y8PtAs3Te4", "space_group": "R-3m", "property": "plasma frequency and Fermi velocity", "method": {"name": "r²SCAN+rVV10", "program": "The DFT code and BoltzTraP2 26.3.1", "known_error": "In our tests on 28 metals, its plasma frequencies missed the measured ones by 13% in the median and were mostly too high, most of all in the magnets Fe and FeSn, at 1.7 and 2.6 times the measured."}, "notes": ["BoltzTraP2 interpolated the bands from 417 irreducible k-points. The sums over the Fermi surface are at 300 K, without spin–orbit coupling. The plasma frequency is Drude's, unscreened. All electrons are taken to have one mean free path λ, which isn't calculated. Correlations that make electrons heavier are left out.", "These are the figures of the magnetic order that is given, and can change much with that order."], "caution": "The crystal's structure or ground state is in some doubt; see the notes after the results.", "values": {"plasma_frequency_eV": 2.13, "rms_fermi_velocity_1e5_m_per_s": 3.52, "resistivity_times_mean_free_path_1e-16_ohm_m2": 41.6, "lowest_plasma_frequency_eV": 2.08, "highest_plasma_frequency_eV": 2.23, "resistivity_times_mean_free_path_along_best_axis_1e-16_ohm_m2": 37.3, "resistivity_times_mean_free_path_along_worst_axis_1e-16_ohm_m2": 44.2, "spin_polarisation_of_current_percent": -14}, "structure": {"cell": {"a": 8.401, "c": 21.09}, "sites": [["Y", "6c", 0, 0, 0.2605], ["Y", "18h", 0.1628, 0.8372, 0.0724], ["Pt", "3a", 0, 0, 0], ["As", "9e", 0.5, 0, 0], ["Te", "3b", 0, 0, 0.5], ["Te", "9d", 0.5, 0, 0.5]], "relaxed_in": "r²SCAN+rVV10", "starting_structure": "a calculated one from the Alexandria database"}, "ground_state": {"method": "r²SCAN+rVV10", "program": "dft", "energy_above_hull_meV_per_atom": 41, "magnetic_order": "ferromagnetic", "kind_of_order_is_decided_in_this_method": false}, "notes_on_the_results": {"notes": ["The plasma frequency is 2.08 eV in the ab plane and 2.23 along c, with a root mean square of 2.13.", "The resistivity times λ is 44.2 × 10⁻¹⁶ Ω m² in the ab plane and 37.3 along c, with a harmonic mean of 41.6.", "The mean plasma frequency is 1.40 eV for the majority spin and 1.61 eV for the minority spin, which add in squares. In these sums the two spins have 0.13 and 0.25 states per eV and atom, with root-mean-square velocities of 3.93 and 3.28 × 10⁵ m/s. With one relaxation time, the current's spin polarisation is 14%, in favour of the minority spin.", "The remaining notes are on the crystal's structure and ground state.", "The magnetic order is undecided, since a rougher run with opposed spins, which are slight within the atomic spheres, ended near or below parallel spins and wasn't followed up. DFT often gives a metal weak moments that the real one lacks, so this one's may not be real."]}, "run_times": {"this_property": ["r²SCAN+rVV10 single point with band energies, 7 runs (16 atoms, 8×8×8 k-mesh, spin-polarised): from 46 s (bands at 32 k-points) to 2.1 min (bands at 320 k-points) on 16 vCPUs (AMD EPYC), summing to 10 min.", "BoltzTraP2, band interpolation and Boltzmann transport, 4 runs (16 atoms, 12 bands): from 3 s (32 irreducible k-points) to 6 s (417 irreducible k-points) on 4 vCPUs (Intel Xeon), summing to 16 s.", "Together these used 2.8 vCPU-hours."]}}